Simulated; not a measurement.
{"formula": "Sc3Pd2Al3Si", "space_group": "P-62m", "property": "relaxed structure and formation energy", "method": {"name": "r²SCAN", "program": "dft", "known_error": "On alloys and other crystals with few anions or none in our tests, it missed measured formation enthalpies by 0.05 eV per atom and volumes by 1.5% on average. Its competing phases and elements may have used any of our builds. Put on one zero, their energies agreed within 0.13 meV per atom in nine of ten, but about one magnetic run in fifty ended in another state."}, "notes": ["A learned potential took the relaxation's first steps, and DFT finished it. No distortion of lower symmetry was looked for, except any that an order of spins or orbitals brings, so the crystal may be unstable against one.", "The hull is built from a list of measured and predicted phases of these elements, in the same method. Most of those were relaxed by a learned potential and then loosely by DFT, which in a few left the potential's cell as it was.", "In our tests the cohesive energies of 22 transition metals missed by 0.4 eV per atom on average, and a compound carries its elements' errors in proportion.", "The states at the Fermi level are averaged over about 0.1 eV.", "The formation energy is relative to hcp Sc (ferromagnetic in r²SCAN, unlike the real metal; the moments lower that metal by about 40 meV per Sc atom), fcc Pd (ferromagnetic in r²SCAN, unlike the real metal; the moments lower that metal by about 10 meV per Pd atom), fcc Al and diamond Si.", "Our list of phases has no other structure of this formula, so none was compared."], "structure": {"cell": {"a": 7.105, "c": 3.606}, "sites": [["Sc", "3f", 0.3954, 0, 0], ["Pd", "2d", "1/3", "2/3", 0.5], ["Al", "3g", 0.7378, 0, 0.5], ["Si", "1a", 0, 0, 0]], "relaxed_in": "r²SCAN", "before_relaxation": {"source": "a calculated one from the Open Quantum Materials Database", "space_group": "P-62m", "cell": {"a": 7.116, "c": 3.625}, "sites": [["Sc", "3f", 0.3943, 0, 0], ["Pd", "2d", "1/3", "2/3", 0.5], ["Al", "3g", 0.7372, 0, 0.5], ["Si", "1a", 0, 0, 0]]}}, "values": {"formation_energy_eV_per_atom": -0.753, "energy_above_hull_meV_per_atom": 112, "cohesive_energy_eV_per_atom": 4.72, "band_gap_eV": 0.0, "states_at_fermi_level_per_eV_per_atom": 0.33, "unenhanced_sommerfeld_coefficient_mJ_per_K2_per_mol_of_atoms": 0.77, "density_g_per_cm3": 4.81, "volume_Å3_per_atom": 17.52, "magnetic_order": "none", "dimensions_of_bonding": 3, "is_polar": false, "nearest_neighbours_Å": {"Al–Si": 2.59, "Pd–Al": 2.66, "Sc–Si": 2.81}, "neighbours": {"Sc": "1 Si at 2.81 Å, 4 Pd at 2.83 Å, 6 Al (2 at 3.03 and 4 at 3.06 Å) and 2 Sc at 3.61 Å", "Pd": "3 Al at 2.66 Å and 6 Sc at 2.83 Å", "Al": "2 Si at 2.59 Å, 2 Pd at 2.66 Å and 6 Sc (2 at 3.03 and 4 at 3.06 Å)", "Si": "6 Al at 2.59 Å and 3 Sc at 2.81 Å"}, "shortest_distances_of_other_pairs_Å": {"Al–Al": 3.23, "Pd–Pd": 3.61, "Si–Si": 3.61}, "lowest_mixture_of_other_formulas": [{"formula": "Sc6Pd5Al7", "space_group": "P6_3/mcm", "share_of_atoms": 0.571, "formation_energy_eV_per_atom": -0.864, "structure_is_by_analogy": true}, {"formula": "Sc3PdAl3Si2", "space_group": "P-62m", "share_of_atoms": 0.286, "formation_energy_eV_per_atom": -0.829, "structure_is_from": "OQMD"}, {"formula": "Sc3PdSi3", "space_group": "Pnma", "share_of_atoms": 0.111, "formation_energy_eV_per_atom": -0.949, "structure_is_by_analogy": true}, {"formula": "PdAl", "space_group": "P2_13", "share_of_atoms": 0.032, "formation_energy_eV_per_atom": -0.926, "structure_is_from": "the Materials Project"}], "energy_above_that_mixture_meV_per_atom": 112}, "notes_on_the_results": {"notes": ["No lower state came from starting with parallel or opposed spins."]}, "run_times": {"relaxation_and_ground_state": ["The learned potential PET-MAD, first guess at the structure, which DFT may not use (9 atoms): 16 s on 4 vCPUs (AMD EPYC).", "r²SCAN single point, 9 runs: from 11 s (9 atoms, 250 k-points, light settings) to 29 s (18 atoms, 5×5×5 k-mesh, spin-polarised, light settings) on 4 vCPUs (Intel Xeon), summing to 2.8 min.", "r²SCAN single point, 3 runs (18 atoms, 180 k-points, spin-polarised, light settings): 29 to 31 s each on 16 vCPUs (Intel Xeon), summing to 90 s.", "r²SCAN relaxation (9 atoms, 297 k-points, 6 steps): 30 s on 4 vCPUs (Intel Xeon).", "r²SCAN relaxation (9 atoms, 686 k-points, 4 steps): 13 s on 16 vCPUs (Intel Xeon).", "r²SCAN single point with band energies (9 atoms, 396 k-points, bands at 148 k-points): 17 s on 16 vCPUs (Intel Xeon).", "Together these used 46 vCPU-minutes."]}}